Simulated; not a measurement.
{"step": "SiFI3* → SiI3* + F*", "face": "MnP-type RhSi(011)", "about": "Part of a network of reactions for the thermal atomic layer deposition of RhSi on itself. The slab was cut from the crystal at rev-vdW-DF2's lattice (a = 5.570, b = 3.107, c = 6.393 Å), and is 7.0 Å thick, with its lowest 50% of atoms held and Si outermost. In rev-vdW-DF2 it had the lowest surface energy of 38 endings of 9 low-index faces that aren't polar, each in its smallest cell, at chemical potentials midway between those of the film's equilibria with its two neighbouring solids. In rev-vdW-DF2's tests of this slab with Cl, CO and an adatom, a finer k-mesh than the energies' moved an energy of adsorption by up to 0.02 eV (1.2%), and more held layers by 0.05 eV (3.8%), where the percentages are of those energies' mean size. The film is taken to be this form of the crystal, though it may grow in another, or be amorphous.", "method": "Plane-wave PAW DFT in our DFT code. rev-vdW-DF2 made the structures and vibrations, from starts that learned potentials proposed, and r²SCAN+rVV10, optB88-vdW and RPBE are single points on those structures. optB88-vdW is close kin to rev-vdW-DF2, so their agreement shows little, and RPBE has no dispersion, so it binds large fragments too weakly. A star marks what is adsorbed. Each fragment is alone in its cell on a clean face, where a film that grows is crowded and rough. Energies are electronic, with no zero-point energy unless they say so. The slab is Rh48Si48, with its lowest 48 atoms held, in a cell of 1.58 nm² by 25 Å, with a dipole correction. Its k-mesh is 2×2 shifted for structures and 2×2 shifted for energies, which are extrapolated from a Gaussian smearing of 0.2 eV. Each energy had a search for lower electronic states. rev-vdW-DF2's also tested for a magnet, and the other methods have spin only where it found one. Wavenumbers are with the slab held still, so by the reduced mass the stretch of a bond to one of its atoms is too low, by up to about half where that atom is much the lighter. Reactants and products are each at their lowest found, and apart, from runs that aren't among those timed here. For a metal complex that any cycle doses, a whole silane, H2, O2, O3 and N2O, that is only among the forms in which it lands from the gas. Free molecules and solids were relaxed in rev-vdW-DF2 too, in cells and meshes of their own, and each method has one cutoff for them and the slab. Atoms count as bonded within 1.22 times the sum of their covalent radii plus 0.1 Å, and hollows of different stacking aren't told apart.", "search": "The learned potential PET-MAD began 36 scans and 80 guesses with the bonds half made, and refined the lowest. Another learned potential climbed from 32 copies of the lowest tops. DFT tried 2 of the lowest paths, and a lower one may exist. Moves between sites and conformers are taken to be faster than the step. One calculator jumped between all these structures, which is the likely cause of any warning on its trajectory's energy.", "known_errors": ["Against 15 barriers of small molecules on Ru, Rh, Ir and NiAl, derived from measurements (three are those of functionals that match molecular beams, one of them RPBE), the mean absolute error was 0.41 eV (46% of the mean size) in rev-vdW-DF2, 0.50 (55%) in r²SCAN+rVV10, 0.35 (39%) in optB88-vdW and 0.16 (18%) in RPBE. On average rev-vdW-DF2 put the 7 from the gas 0.56 eV (77%) too low, the 5 splittings on the surface 0.29 eV (31%) too low and the 3 recombinations 0.28 eV (22%) too high. In rev-vdW-DF2, 29 differences between them of over 0.2 eV (0.87 on average) were 58% off, and 86% had the right sign. So rev-vdW-DF2 missed our pass mark (0.2 eV and 25%, with differences under 50% off and 85% right in sign). RPBE met it. Trends between faces are barely tested. No measured case had a halogen, a precursor or a large ligand, or was on Mo or a silicide.", "A random 162 steps were searched again on PET-MAD alone, about three times as hard and from another seed. In rev-vdW-DF2 its top was over 0.1 eV lower (about 14% of a typical barrier) in 24, and that much higher in 11. Only 10 of the lower ones were converged saddles that lead to the products, and those were at most 0.5 eV lower.", "As a test of the program alone, VASP made r²SCAN+rVV10 single points on the same structures for 1099 steps of smaller fragments without spin. Its barriers differed from our DFT code's by a mean 0.004 eV (0.6% of their mean size), and by at most 0.03."], "outcome": "On the lowest proposed path DFT couldn't converge this step's saddle, so the barrier is only an estimate, which may be too high or too low. The top is no stationary point: DFT relaxed it with its reacting coordinates held where PET-MAD's path was highest, and with springs on any other bond within the adsorbate that was about to part. Its distances from the slab were held too, as a first relaxation slid away from that point or was otherwise unsound. ", "in_rev-vdW-DF2": {"apart": {"SiFI3*": "I to 1 Rh; I to 1 Si", "F*": "F to 1 Si"}, "at_the_top": {"bonds_to_the_slab_Å": {"I3–Rh(s)": [2.84], "I5–Si(s)": [2.89]}, "own_bonds_Å": {"F1–Si2": 1.62, "Si2–I3": 2.54, "Si2–I4": 2.5, "Si2–I5": 2.54}, "bader_charge_e": 0.0, "bader_charges_e": {"F1": -0.86, "Si2": 1.7, "I3": -0.21, "I5": -0.28}, "work_function_eV": {"clean": 4.84, "with_it": 4.7}, "d_band_centre_of_the_bonded_atoms_when_clean_eV": -2.07, "largest_move_of_a_slab_atom_Å": 0.14, "wavenumbers_cm-1": "63i 11 17 24 31 48 54 60 73 133 171 177 350 364 799", "structure_Å": "F1 0.00 0.00 4.69; Si2 -0.13 -0.36 3.11; I3 -0.69 1.92 2.16; I4 -1.99 -2.02 3.05; I5 2.22 -1.26 2.77; Rh(s) 0.48 1.55 -0.40; Si(s) 1.21 -0.69 0.12"}}, "notes": ["SiI3* has no energy, as it relaxed to SiI2* + I*.", "SiFI3* is taken as it lands from the gas, with no full bond from its Si to the slab. A form with one may be much lower, and may be the one in which it lands on another face.", "Past the top further bonds part, to give SiI* + F* + 2 I*, so the path doesn't end at the equation's products, and any backward rate follows only from detailed balance.", "In RPBE the reactant lies above the free molecule at this structure, so that method's rates here mean little."], "run_times": ["a search for a fragment's poses with the learned potential PET-MAD (101 atoms): 549 s on 16 vCPUs (Intel Xeon).", "a search for a step's saddles with the learned potential PET-MAD (101 atoms): 3,869 s on 16 vCPUs (AMD EPYC).", "rev-vdW-DF2 search for a saddle and its ends in our DFT code, with the learned potential PET-MAD choosing the steps (101 atoms): 7,148 s on 16 vCPUs (Intel Xeon).", "rev-vdW-DF2 relaxation of a slab in our DFT code (96 atoms): 34 s on 16 vCPUs (AMD EPYC).", "rev-vdW-DF2 single point on a slab in our DFT code, with a search for lower electronic states, 3 runs (96 to 101 atoms): 30 to 310 s each on 16 vCPUs (AMD EPYC).", "r²SCAN+rVV10 single point on a slab in our DFT code, with a search for lower electronic states, 2 runs (96 to 101 atoms): 138 to 234 s each on 16 vCPUs (AMD EPYC, Intel Xeon).", "optB88-vdW single point on a slab in our DFT code, with a search for lower electronic states, 2 runs (96 to 101 atoms): 26 to 119 s each on 16 vCPUs (AMD EPYC, Intel Xeon).", "RPBE single point on a slab in our DFT code, with a search for lower electronic states, 2 runs (96 to 101 atoms): 19 to 25 s each on 16 vCPUs (AMD EPYC).", "searches for saddles and their ends with a learned potential, and not DFT (101 atoms): 22 s on one shared H100.", "rev-vdW-DF2 relaxation of a held top in our DFT code, with the learned potential PET-MAD choosing the steps (101 atoms): 91 s on 16 vCPUs (AMD EPYC).", "rev-vdW-DF2 force constants of an adsorbate by finite differences in our DFT code (101 atoms): 1,170 s on 16 vCPUs (Intel Xeon)."]}